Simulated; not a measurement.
{"formula": "Ti2AlN", "space_group": "P6_3/mmc", "property": "sound speeds, the Debye temperature, and rough estimates of the thermal conductivity", "method": {"name": "Christoffel's equation for sound, starting from the crystal as relaxed in r²SCAN+D4", "program": "dft", "run_in": "r²SCAN+D4", "by_quantity": ["Debye temperature, longitudinal speed of sound, transverse speed of sound: r²SCAN+D4, from the elastic constants"], "in_general": "The elastic constants, from strained cells in the ground state's own method, give the speeds and the Debye temperature. Cahill's model gives the conductivity of a glass, and Slack's formula a rough one for the crystal, with no scattering calculated and the anharmonicity guessed from Poisson's ratio. In our test on 51 measured crystals, with r²SCAN's elastic constants, Slack's was typically off by a factor of 2.6, either way. The ground state's own program gives the stresses. Our own scripts fit the elastic constants to them, and apply the published formulas."}, "values": {"longitudinal_sound_speed_of_a_polycrystal_in_km/s": 8.91, "shear_sound_speed_of_a_polycrystal_in_km/s": 5.5, "Debye_mean_of_the_sound_speeds_in_km/s": 6.07, "highest_sound_speed_in_any_direction_in_km/s": 9.02, "lowest_sound_speed_in_any_direction_in_km/s": 5.18, "acoustic_impedance_of_a_polycrystal_in_MRayl": 39.0, "Debye_temperature_from_the_elastic_constants_in_K": 769, "least_lattice_thermal_conductivity_at_300_K_by_Cahill's_model_in_W/(m_K)": 1.44, "lattice_thermal_conductivity_at_300_K_by_Slack's_formula_in_W/(m_K)": null}, "structure": {"cell": {"a": 2.969, "c": 13.582}, "sites": [["Ti", "4f", "1/3", "2/3", 0.5857], ["Al", "2c", "1/3", "2/3", 0.25], ["N", "2a", 0, 0, 0]], "relaxed_in": "r²SCAN+D4", "starting_structure": "a calculated one from the Materials Project"}, "notes_on_the_results": {"notes": ["Sound, from the elastic constants by the DFT code's r²SCAN+D4: in a polycrystal 8.91 km/s lengthwise and 5.50 in shear, from a bulk modulus of 171 GPa, a shear modulus of 133 GPa and a density of 4.38 g/cm³. Its acoustic impedance is 39.0 MRayl.", "The three waves' speeds in km/s are 8.88, 5.67 and 5.57 along a; 8.51, 5.67 and 5.67 along c. Over all directions they range from 5.18 to 9.02.", "Debye temperature: 769 K, from a mean speed of 6.07 km/s, which is over the single crystal's directions and weights the slowest waves most.", "Cahill's model gives 1.44 W/(m K) at 300 K for the conductivity that its lattice would have as a glass, which is roughly the least that it could have.", "In r²SCAN+D4 it is a metal, whose electrons carry and scatter heat, so Slack's estimate is left out.", "A scan of these strained cells with the program dftd4 found no sharp step in D4."]}, "run_times": {"this_calculation": ["r²SCAN+D4 relaxation in a fixed cell for the elastic constants, 5 runs (8 atoms, 2,645 k-points): from 9 s (2 steps) to 86 s (5 steps) on 16 vCPUs, summing to 2.7 min.", "dftd4, D4 dispersion coefficients under strain (8 atoms): 1 s on 4 vCPUs (AMD EPYC).", "Together these used 44 vCPU-minutes."]}}